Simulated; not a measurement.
{"formula": "CaRh4Sb2", "space_group": "P4_2/mnm", "property": "optical response and colour of a metal", "method": {"name": "r²SCAN", "program": "dft", "known_error": "In our tests on 21 metals, its reflectance near 633 nm missed the measured one by 4 percentage points in the median, but by 19 to 28 in copper, TiN and AuAl₂, and in an earlier test by 38 in VN."}, "notes": ["The spectrum is that of independent particles, without local fields or spin–orbit coupling. The free electrons' damping isn't calculated, but taken as 0.1 eV. The transitions between bands are smeared by 0.1 eV, and their lifetimes, which would smooth peaks and dips, are left out.", "A reflectance is a flat surface's at normal incidence, and the colour is that of its mirror reflection in daylight. They and ε are means over polarisations. The film is free-standing and has that mean ε, and the sunlight is AM1.5G. The sphere is far smaller than the wavelength, and a value for a range is a mean over photon energy.", "The lowest plasmon is taken as the first energy at which ε₁ rises through zero with an ε₂ under 2, or under 5 if that zero is sharp. The strongest peak of energy loss can lie far higher. Over 8 eV ε₁ often grazes zero, so the plasmon can be many eV wide, and another zero could have counted. Its energy hasn't been tested against measurement."], "values": {"unscreened_plasma_energy_of_free_electrons_eV": 3.79, "least_unscreened_plasma_energy_over_polarisations_eV": 2.68, "polarisation_of_plasmon_and_onset": "along c", "lowest_plasmon_eV": 8.43, "interband_onset_eV": null, "reflectance_percent": {"450 nm": 54, "550 nm": 60, "633 nm": 64, "650 nm": 63}, "permittivity_at_633_nm": {"ε1": -6.9, "ε2": 26}, "interband_ε2": {"0.5 eV": 42, "0.75 eV": 28, "1 eV": 35, "1.25 eV": 35, "1.5 eV": 30, "2 eV": 24, "3 eV": 11, "5 eV": 5.6}, "plasmonic_quality_−ε1/ε2_at_633_nm": 0.26, "colour_CIELAB": {"L*": 82, "a*": 1, "b*": 6, "C*": 6}, "sunlight_absorbed_by_an_opaque_piece_percent": 39, "daylight_through_a_10_nm_film_percent": 23, "width_of_hyperbolic_range_eV": 0.0, "absorption_of_a_small_sphere_in_water_um2_per_um3": {"400 to 700 nm": 18, "700 to 1350 nm": 4.2}, "mean_interband_ε2_from_800_to_2500_nm": 33}, "structure": {"cell": {"a": 8.001, "c": 4.032}, "sites": [["Ca", "2a", 0, 0, 0], ["Rh", "8i", 0.1545, 0.5768, 0], ["Sb", "4f", 0.2721, 0.2721, 0]], "relaxed_in": "r²SCAN", "starting_structure": "a calculated one from the Alexandria database"}, "ground_state": {"method": "r²SCAN", "program": "dft", "energy_above_hull_meV_per_atom": 40, "magnetic_order": "none"}, "notes_on_the_results": {"notes": ["The free electrons' plasma energy is 3.79 eV (2.7 across c and 5.4 along c). The plasmon is given for light polarised along c, where the crystal conducts best. That polarisation's ε₁ first rises through zero at 4.97 eV, but with an ε₂ of 5.8 that is too damped to count as a plasmon. The lowest zero that is sharp, or has little loss, is the plasmon at 8.43 eV.", "Up to 8 eV, the mean ε₂ of the transitions between bands has a local peak of 37 at 1.1 eV. For light polarised along c, the ε₂ of the transitions between bands is already over 1 at 0.3 eV, the lowest energy that is looked at, so no onset is given. A clear window, in which it stays under 1 just above the plasmon, is looked for only where the plasmon lies under 5 eV.", "The absorption of a small sphere of it in water has no strong, clear peak between 0.5 and 5 eV, but rises to 60 μm² per μm³ by 5 eV. The sphere's plasmon needs ε₁ near −3.5 and a small ε₂.", "From 0.57 eV to 1.85 eV, ε₁ is negative for one polarisation and positive for another, and that is the widest of several such stretches. But to count as hyperbolic it has to be larger in size than ε₂ in both, and no such range is 0.05 eV wide. Within that stretch it comes nearest at 0.87 eV, where ε is 19 + 33i across c and −19 + 33i along c."]}, "run_times": {"this_property": ["r²SCAN single point with independent-particle optics (14 atoms, 224 k-points, 112-point k-mesh for the optics, 238 bands, k·p interpolation between the k-points): 2.5 min on 4 vCPUs (AMD EPYC)."]}}